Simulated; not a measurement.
{"formula": "SrRu2O6", "space_group": "P-31m", "property": "vacancy", "of": {"defect": "Ru vacancy", "charge": 0}, "method": {"name": "r²SCAN supercell, relaxed in a fixed cell", "program": "dft", "known_error": "In 25 pure metals the vacancy's energy was 0.3 eV from the measured one on average and up to 1.1 eV off, and five vacancies other than O's in compounds with a gap were 0.2 to 1.1 eV too low; no alloy or metallic compound was checked, and of magnetic compounds only two oxides, whose O vacancies were 0.3 and 0.9 eV too high."}, "notes": ["It is in an antiferromagnetic supercell of 72 atoms that repeats every 10.4 Å.", "In the compound the chemical potential of Ru is at most its element's, and wherever it is lower, the vacancy costs less by as much.", "Only the neutral defect was calculated, though in a crystal with a gap a charged one may cost less.", "The remaining notes are on the crystal's structure and ground state.", "r²SCAN can choose the wrong magnetic order, or give one to a crystal that really has none."], "caution": "Some of these results are doubtful; see the notes after them.", "structure": {"cell": {"a": 5.216, "c": 5.255}, "sites": [["Sr", "1a", 0, 0, 0], ["Ru", "2d", "1/3", "2/3", 0.5], ["O", "6k", 0.379, 0, 0.2999]], "relaxed_in": "r²SCAN", "starting_structure": "a calculated one from the Materials Project"}, "values": {"formation_energy_with_its_atom_put_in_its_element_eV": 6.21, "the_same_with_no_atom_moved_eV": 10.69, "element_as": "hcp Ru (space group P6_3/mmc)", "change_of_net_moment_muB": null}, "ground_state": {"method": "r²SCAN", "program": "dft", "energy_above_hull_meV_per_atom": 0, "magnetic_order": "antiferromagnetic"}, "notes_on_the_results": {"notes": ["Relaxing moves the nearest atoms: 6 O by 0.30 Å outwards.", "It has a net moment of 1.76 μB. This cell's electrons don't divide between the spins in whole numbers, as a lone defect's would, so its moment is unsure. The crystal's gap in r²SCAN is 1.07 eV, and the vacancy leaves 2.0 empty states in it, about 0.7 eV above the valence band, and 2.0 empty states about 0.2 eV above the valence band. Further empty levels lie down to about 0.2 eV under the conduction band, and its filled levels lie up to about 0.1 eV above the valence band.", "Many real oxides, nitrides and halides trap a hole on one or two anions beside a cation's vacancy, and a functional without exact exchange tends to spread it. So such a vacancy's empty levels may lie much deeper in the gap, and nothing here shows that it is a shallow acceptor.", "A learned potential (PET-OMat) gave DFT its first guess, and found no other low minimum by pushing the atoms around this vacancy. From the undistorted crystal, DFT reached the same energy. Six further starting structures for DFT had a new bond or two between the vacancy's anions. Those gave no clearly lower form. Also relaxed: the same site from a starting structure with bonded anions, 0.70 eV higher (its largest move is O's 0.75 Å and its shortest new contact is O–O at 1.41 Å); the same site from a starting structure with bonded anions, 0.88 eV higher (its largest move is O's 1.43 Å, its shortest new contact is O–O at 1.31 Å and its highest filled level lies about 0.4 eV above the valence band); the same site from a starting structure with bonded anions, 0.96 eV higher (its largest move is O's 0.54 Å and its shortest new contact is O–O at 1.43 Å); the same site from a starting structure with bonded anions, 2.29 eV higher; the same site from a starting structure with bonded anions, 2.31 eV higher; the same site from a starting structure with bonded anions, 2.83 eV higher.", "The remaining notes are on the crystal's structure and ground state.", "Without a U, the gap in r²SCAN of a compound with moments on an open d shell can be several times too narrow.", "The ground state leaves out spin–orbit coupling, which is strong on Ru, and can change or remove the moments, and with them the order and any gap."]}, "run_times": {"this_property": ["The learned potential PET-OMat, relaxations of a supercell with a vacancy (71 atoms, 1 defect position): 68 s on 16 vCPUs (AMD EPYC).", "r²SCAN relaxation in a fixed cell, 9 runs (2×2×2 k-mesh, spin-polarised): from 45 s (72 atoms, 5 steps) to 4.9 min (71 atoms, 20 steps) on 16 vCPUs (AMD EPYC), summing to 23 min.", "r²SCAN single point, 5 runs (71 atoms, spin-polarised): from 23 s (2×2×2 k-mesh) to 76 s (3×3×3 k-mesh) on 16 vCPUs (AMD EPYC), summing to 3.7 min.", "r²SCAN single point, 2 runs (18 atoms, spin-polarised): 11 s (32 k-points) and 15 s (108 k-points) on 4 vCPUs (AMD EPYC).", "Together these used 7.3 vCPU-hours.", "Its runs, timed or not, include those on the perfect crystal, but not any shared ones behind its element's energy."]}}